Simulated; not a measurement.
{"material": "amorphous In₅₆Ge₂₃Si₂₁ oxide", "family": "amorphous oxide semiconductors", "design": {"base": "In", "second": "Ge", "second_percent": 23, "third": "Si", "third_percent": 21, "fourth": null, "fourth_percent": 0}, "nominal_atomic_percent": {"Ge": 8.46, "In": 20.59, "O": 63.24, "Si": 7.72}, "method": "One cell of this glass, which learned potentials quenched from the melt and DFT then relaxed. One cell's values scatter about the glass's. Springs kept the hot anions from pairing. So fast a quench leaves more disorder than a real glass has, and the composition may really crystallise or unmix. VASP then calculated the cells in r²SCAN+rVV10 at one k-point, without spin. A cell counts as relaxed if no force is over 0.15 eV/Å. A learned potential proposes how the ions follow a strain or a field, and directions in which it slides are pinned. That can leave one cell's modulus a fifth too high. The moduli are Voigt's averages, an upper bound. Neighbours are counted within 1.32 times the cation's usual distance to its three nearest anions, and their means are over the cations. The mean bond length averages each kind of bond's median. The formation energy is from the elements' crystals and molecules, whose runs had their own cutoff and k-meshes, with no correction. The electrons' responses are plain r²SCAN's. The spectrum is of independent electrons on a finer mesh, with the empty bands raised by HSE06's shift. Tauc's line is fitted where α is 30,000 to 200,000 per cm, and no gap is given where it ends well below the cells' lowest transitions. The index is at 633 nm, from ε∞ in a finite field, with that spectrum's dispersion.", "check_against_measurements": {"summary": "Against measurements on dense films and bulk glasses of oxides and oxynitrides, this method's mean error, and its root-mean-square error in a change, were: density 1% low and 5% (45 cases); Young's modulus 18% low and 21% (29 cases); index 1% high and 3% (34 cases); dielectric constant κ 3% low and 37% (76 cases); Tauc gap 13% low and 23% (31 cases, and 1 with no value). Over amorphous materials of all sorts, they were 1% high and 2% for 50 bond lengths, and 1% high and 13% for 53 coordination numbers. No formation energy or thermal conductivity was compared.", "properties": {"density": {"bar": "met", "least_change_taken_as_resolved": "12%"}, "Young's modulus": {"bar": "missed, with an error in a change of 21% (23% among films), against a bar of 11% and 64% for predicting no change", "least_change_taken_as_resolved": "26%"}, "refractive index": {"bar": "missed, with an error in a change of 4.1% among films, against a bar of 3.5% and 19% for predicting no change", "least_change_taken_as_resolved": "7%"}, "dielectric constant κ": {"bar": "missed, with an error in a change of 37% (45% among films), against a bar of 15% and 90% for predicting no change", "least_change_taken_as_resolved": "57%"}, "mean bond length": {"bar": "missed, with an error in a change of 2.7% among films, against a bar of 2% and 22% for predicting no change", "least_change_taken_as_resolved": "4%"}, "mean coordination number": {"bar": "missed, with an error in a change of 13% (15% among films), against a bar of 10% and 69% for predicting no change", "least_change_taken_as_resolved": "17%"}}}, "atoms_in_the_cell": {"Ge": 9, "In": 22, "O": 65, "Si": 7}, "density_g_per_cm3": 5.496, "youngs_modulus_gpa": 96.871, "mean_coordination": 5.026, "mean_bond_length_angstrom": 2.004, "formation_energy_ev_per_atom": -2.013, "bulk_modulus_gpa": 88.584, "shear_modulus_gpa": 36.756, "failures": [], "structure_from_the_learned_potential": {"cubic_cell_side_angstrom": 11.072, "positions_angstrom": {"Ge": [[2.656, 6.326, 1.693], [8.674, 1.883, 9.518], [3.419, 9.628, 6.239], [2.07, 4.511, 4.319], [10.61, 6.293, 4.997], [2.896, 10.329, 3.309], [1.108, 11.054, 11.056], [5.164, 4.962, 5.293], [8.169, 9.814, 1.378]], "In": [[6.839, 7.843, 10.244], [7.478, 2.018, 1.685], [5.951, 5.344, 1.963], [10.328, 3.839, 7.106], [8.68, 1.129, 4.907], [1.867, 5.654, 9.428], [6.902, 4.369, 9.805], [3.172, 8.704, 9.664], [4.867, 10.767, 0.257], [9.154, 5.804, 1.444], [6.977, 3.092, 6.834], [8.07, 4.849, 4.451], [1.553, 3.347, 1.357], [1.13, 0.229, 7.748], [5.368, 1.115, 4.807], [6.412, 10.643, 7.739], [8.013, 6.968, 7.234], [5.222, 8.511, 2.793], [1.564, 1.474, 4.507], [0.506, 8.008, 7.544], [9.397, 9.64, 8.965], [10.986, 9.948, 4.977]], "O": [[8.61, 8.705, 2.713], [10.201, 2.439, 10.142], [6.932, 6.231, 8.935], [8.752, 0.374, 1.436], [5.247, 0.542, 9.232], [8.358, 7.509, 5.162], [10.503, 7.126, 0.748], [3.448, 9.09, 4.455], [10.725, 9.917, 7.165], [8.853, 10.075, 4.898], [6.43, 9.126, 4.279], [3.768, 6.762, 9.053], [7.363, 8.901, 8.189], [1.27, 1.341, 0.989], [0.744, 5.021, 5.403], [5.538, 4.122, 0.348], [8.854, 3.175, 5.557], [1.172, 7.806, 9.882], [1.28, 3.179, 3.426], [4.406, 5.497, 6.778], [1.182, 10.583, 3.328], [7.071, 1.368, 3.621], [2.427, 5.226, 0.327], [8.518, 3.218, 8.285], [8.809, 4.797, 10.624], [5.485, 3.191, 5.326], [4.365, 6.773, 1.939], [9.656, 5.697, 6.406], [3.549, 0.848, 3.801], [6.925, 5.15, 6.26], [6.399, 9.744, 1.441], [3.813, 2.423, 10.356], [1.976, 6.614, 7.326], [7.017, 1.034, 6.333], [5.407, 1.537, 1.154], [10.902, 4.286, 0.77], [10.713, 0.97, 5.11], [6.157, 5.748, 3.971], [3.57, 3.317, 1.836], [2.761, 10.58, 10.545], [3.825, 9.838, 1.934], [1.634, 5.693, 2.947], [4.229, 8.087, 6.73], [0.248, 7.862, 5.288], [8.456, 9.118, 10.841], [7.202, 6.676, 0.979], [9.741, 5.757, 3.557], [0.159, 11.034, 9.551], [2.015, 7.874, 1.216], [0.263, 9.647, 0.655], [9.735, 7.659, 8.387], [2.4, 9.475, 7.831], [3.296, 1.721, 7.853], [2.008, 10.852, 5.857], [5.109, 8.985, 10.259], [11.023, 4.714, 9.092], [8.366, 0.377, 8.751], [7.792, 4.108, 2.364], [2.531, 3.098, 5.696], [3.713, 5.08, 4.248], [2.634, 4.144, 8.306], [5.623, 3.086, 8.5], [7.446, 2.379, 10.644], [4.779, 10.752, 6.357], [0.787, 2.364, 7.441]], "Si": [[0.609, 8.084, 0.389], [2.333, 2.979, 7.315], [8.015, 8.816, 4.268], [4.512, 1.972, 8.954], [10.243, 4.073, 10.383], [3.624, 6.739, 7.406], [4.54, 2.848, 0.681]]}}, "structure_relaxed_by_dft": {"cubic_cell_side_angstrom": 11.009, "positions_angstrom": {"Ge": [[2.551, 6.323, 1.764], [8.622, 1.877, 9.471], [3.411, 9.556, 6.266], [2.078, 4.433, 4.351], [10.627, 6.231, 4.936], [3.006, 10.009, 3.319], [1.042, 0.007, 0.042], [5.149, 4.917, 5.282], [8.325, 9.865, 1.284]], "In": [[6.821, 7.843, 10.154], [7.49, 2.024, 1.625], [5.757, 5.192, 2.009], [10.246, 3.859, 7.07], [8.717, 1.142, 4.833], [1.82, 5.626, 9.398], [6.799, 4.335, 9.653], [3.146, 8.647, 9.671], [4.819, 10.74, 0.311], [8.989, 5.811, 1.482], [6.94, 3.012, 6.749], [8.031, 4.881, 4.453], [1.488, 3.381, 1.351], [1.136, 0.257, 7.712], [5.431, 1.003, 4.688], [6.373, 10.586, 7.679], [7.953, 6.959, 7.16], [5.622, 8.291, 2.34], [1.681, 1.362, 4.337], [0.523, 7.981, 7.479], [9.383, 9.603, 8.879], [10.983, 9.882, 4.9]], "O": [[8.655, 8.74, 2.656], [10.111, 2.487, 10.123], [6.872, 6.227, 8.874], [8.905, 0.494, 1.289], [5.169, 0.483, 9.195], [8.214, 7.496, 5.083], [10.355, 7.072, 0.727], [3.33, 8.847, 4.602], [10.667, 9.891, 7.097], [8.835, 10.032, 4.884], [6.389, 9.16, 4.047], [3.742, 6.67, 9.107], [7.318, 8.854, 8.149], [1.205, 1.376, 1.042], [0.748, 4.938, 5.447], [5.466, 4.127, 0.267], [8.822, 3.164, 5.509], [1.146, 7.779, 9.88], [1.302, 3.134, 3.401], [4.381, 5.462, 6.763], [1.294, 10.378, 3.247], [7.13, 1.34, 3.527], [2.262, 5.223, 0.388], [8.43, 3.225, 8.244], [8.647, 4.838, 10.589], [5.472, 3.13, 5.236], [4.268, 6.667, 1.903], [9.571, 5.696, 6.311], [3.633, 0.658, 3.714], [6.876, 5.102, 6.26], [6.554, 9.921, 1.302], [3.739, 2.375, 10.31], [2.012, 6.613, 7.308], [7.04, 0.972, 6.241], [5.375, 1.574, 1.175], [10.715, 4.29, 0.847], [10.735, 0.962, 4.933], [6.118, 5.733, 3.96], [3.56, 3.38, 1.832], [2.709, 10.504, 10.608], [3.989, 9.58, 1.959], [1.568, 5.693, 3.06], [4.316, 8.1, 6.92], [0.275, 7.811, 5.251], [8.511, 9.03, 10.733], [6.946, 6.827, 1.18], [9.698, 5.742, 3.523], [0.141, 0.016, 9.508], [1.879, 7.878, 1.337], [0.13, 9.616, 0.658], [9.69, 7.611, 8.298], [2.372, 9.441, 7.848], [3.177, 1.658, 7.846], [2.01, 10.808, 5.841], [5.055, 8.884, 10.356], [10.896, 4.749, 9.077], [8.306, 0.381, 8.689], [7.697, 4.129, 2.332], [2.54, 3.034, 5.662], [3.712, 5.014, 4.222], [2.58, 4.109, 8.276], [5.531, 3.007, 8.395], [7.35, 2.359, 10.553], [4.759, 10.71, 6.319], [0.714, 2.372, 7.394]], "Si": [[0.524, 8.052, 0.423], [2.271, 2.951, 7.271], [7.969, 8.831, 4.195], [4.428, 1.91, 8.903], [10.102, 4.125, 10.371], [3.663, 6.707, 7.45], [4.492, 2.851, 0.665]]}}, "run_times": ["melt and quench on the learned potential PET-MAD-S 1.6 (with VASP's single points, to correct its pressure), 6 runs (98 to 103 atoms): 3,124 to 14,329 s each on 16 vCPUs (AMD EPYC, Intel Xeon).", "r²SCAN+rVV10 relaxation in VASP, 6 runs (98 to 103 atoms): 735 to 8,930 s each on 16 vCPUs (AMD EPYC).", "r²SCAN response to a field in VASP, 4 runs (98 atoms): 1,321 to 2,398 s each on 16 vCPUs (AMD EPYC, Intel Xeon).", "r²SCAN+rVV10 force constants in VASP, 4 runs (98 atoms): 1,177 to 2,237 s each on 16 vCPUs (AMD EPYC).", "r²SCAN+rVV10 elastic constants in VASP, 6 runs (98 to 103 atoms): 2,263 to 3,655 s each on 16 vCPUs (AMD EPYC).", "HSE06 levels in VASP, 4 runs (98 atoms): 167 to 354 s each on 16 vCPUs (AMD EPYC, Intel Xeon).", "r²SCAN optical spectrum in VASP, 4 runs (98 atoms): 1,367 to 2,161 s each on 16 vCPUs (AMD EPYC, Intel Xeon)."]}